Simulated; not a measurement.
{"formula": "C15H15FN4O2S2", "space_group": "P-1", "property": "spin–orbit splittings at the band edges", "method": {"name": "r²SCAN with spin–orbit coupling", "program": "dft", "known_error": "In our tests on 11 semiconductors with no atom heavier than tellurium, r²SCAN's split-off energies were typically 5% under the measured ones (in Carrier and Wei, arXiv:cond-mat/0403409), while its gaps are usually too narrow, and its spin splittings have had only one test against measurement (Sakano et al., arXiv:1205.3005)."}, "notes": ["The bands, and so the gap, were made self-consistent with spin–orbit coupling, with no atom moved.", "The crystal has an inversion, which with time reversal keeps every level twofold, so no band's spins are split.", "Coordinates of k are in the reciprocal axes of the conventional cell.", "The remaining notes are on the crystal's structure and ground state.", "In a crystal of molecules, the gap in r²SCAN+rVV10 was typically 35 to 45% narrower than by G₀W₀ in our tests."], "structure": {"cell": {"a": 7.344, "b": 7.65, "c": 15.44, "alpha": 79.59, "beta": 84.56, "gamma": 68}, "sites": [["C", "2i", 0.0359, 0.2681, 0.3418], ["C", "2i", 0.1574, 0.7008, 0.0517], ["C", "2i", 0.1848, 0.6269, 0.533], ["C", "2i", 0.2163, 0.7138, 0.9635], ["C", "2i", 0.1827, 0.5215, 0.0987], ["C", "2i", 0.2935, 0.5572, 0.9199], ["C", "2i", 0.2693, 0.801, 0.6304], ["C", "2i", 0.2609, 0.7392, 0.4568], ["C", "2i", 0.2606, 0.3597, 0.0569], ["C", "2i", 0.2806, 0.2526, 0.723], ["C", "2i", 0.3129, 0.3797, 0.967], ["C", "2i", 0.296, 0.1654, 0.1037], ["C", "2i", 0.3029, 0.1327, 0.2053], ["C", "2i", 0.3364, 0.9082, 0.5496], ["C", "2i", 0.4433, 0.7724, 0.2387], ["H", "2i", 0.0606, 0.6012, 0.5126], ["H", "2i", 0.0947, 0.829, 0.0814], ["H", "2i", 0.1313, 0.3144, 0.7005], ["H", "2i", 0.1395, 0.8675, 0.4286], ["H", "2i", 0.1381, 0.5087, 0.1679], ["H", "2i", 0.2117, 0.895, 0.6796], ["H", "2i", 0.2154, 0.0399, 0.524], ["H", "2i", 0.3352, 0.5751, 0.8507], ["H", "2i", 0.3006, 0.4892, 0.5546], ["H", "2i", 0.3249, 0.6496, 0.4061], ["H", "2i", 0.3741, 0.2528, 0.936], ["H", "2i", 0.3421, 0.2381, 0.2307], ["H", "2i", 0.3171, 0.7477, 0.2215], ["H", "2i", 0.3929, 0.6768, 0.6587], ["H", "2i", 0.4546, 0.9465, 0.5677], ["O", "2i", 0.324, 0.0294, 0.067], ["O", "2i", 0.4107, 0.793, 0.4822], ["N", "2i", 0.1218, 0.7322, 0.6077], ["N", "2i", 0.3752, 0.0662, 0.7393], ["N", "2i", 0.3861, 0.3587, 0.7351], ["N", "2i", 0.4461, 0.9478, 0.237], ["S", "2i", 0.0575, 0.1571, 0.2459], ["S", "2i", 0.1947, 0.3638, 0.3617], ["F", "2i", 0.1975, 0.886, 0.9178]], "relaxed_in": "r²SCAN+rVV10", "starting_structure": "a measured one from the Crystallography Open Database"}, "values": {"r²SCAN_gap_without_the_coupling_eV": 2.82, "r²SCAN_gap_with_the_coupling_eV": 2.82, "valence_top_at": "zone-boundary point k = (0, 0.5, 0)", "conduction_bottom_at": "zone-boundary point k = (0.5, 0.5, 0)", "valence_spin_splitting_meV": 0, "valence_spin_splitting_coefficient_α_eV_Å": 0, "conduction_spin_splitting_meV": 0, "conduction_spin_splitting_coefficient_α_eV_Å": 0}, "ground_state": {"method": "r²SCAN+rVV10", "program": "dft", "energy_above_hull_meV_per_atom": 295, "magnetic_order": "none"}, "notes_on_the_results": {"notes": ["Without the coupling, neither edge is a threefold level that lies clear of the other bands, so no split-off energy is given.", "The remaining notes are on the crystal's structure and ground state.", "Its volume ends 7% smaller than in the measured structure from which it began. The calculation leaves out thermal and zero-point expansion."]}, "run_times": {"this_property": ["r²SCAN single point, 2 runs (78 atoms): 16 s (18 k-points) and 18 s (60 k-points) on 16 vCPUs.", "r²SCAN single point with band energies, 2 runs (78 atoms, 18 k-points): 34 s (bands at 56 k-points) and 65 s (bands at 60 k-points) on 16 vCPUs (Intel Xeon).", "r²SCAN+SOC single point with band energies (78 atoms, 18 k-points, with a search for the band edges over many further k-points): 24 s on 16 vCPUs (AMD EPYC).", "Together these used 42 vCPU-minutes."]}}